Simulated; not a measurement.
{"formula": "CaNi2H6", "space_group": "P6/mmm", "property": "relaxed structure and formation energy", "method": {"name": "r²SCAN", "program": "dft", "known_error": "On compounds other than oxides and halides in our tests, it missed measured formation enthalpies by 0.06 eV per atom and volumes by 1.6% on average. Its competing phases and elements may have used any of our builds. Put on one zero, their energies agreed within 0.13 meV per atom in nine of ten, but about one magnetic run in fifty ended in another state."}, "notes": ["A learned potential took the relaxation's first steps, and DFT finished it. No distortion of lower symmetry was looked for, except any that an order of spins or orbitals brings, so the crystal may be unstable against one.", "The hull is built from a list of measured and predicted phases of these elements, in the same method. Most of those were relaxed by a learned potential and then loosely by DFT, which in a few left the potential's cell as it was.", "In our tests the cohesive energies of 22 transition metals missed by 0.4 eV per atom on average, and a compound carries its elements' errors in proportion.", "The states at the Fermi level are averaged over about 0.1 eV.", "The formation energy leaves out zero-point energy, which matters with so much hydrogen.", "The formation energy is relative to fcc Ca, ferromagnetic fcc Ni and H₂ molecules.", "Our list of phases has no other structure of this formula, so none was compared."], "structure": {"cell": {"a": 4.413, "c": 4.227}, "sites": [["Ca", "1a", 0, 0, 0], ["Ni", "2d", "1/3", "2/3", 0.5], ["H", "6i", 0.5, 0, 0.2669]], "relaxed_in": "r²SCAN", "before_relaxation": {"source": "a guess, made by putting other elements into another crystal's structure, and relaxing or resizing it with learned potentials", "space_group": "P6/mmm", "cell": {"a": 4.437, "c": 4.231}, "sites": [["Ca", "1a", 0, 0, 0], ["Ni", "2d", "1/3", "2/3", 0.5], ["H", "6i", 0.5, 0, 0.2686]]}}, "values": {"formation_energy_eV_per_atom": -0.325, "energy_above_hull_meV_per_atom": 0, "cohesive_energy_eV_per_atom": 3.15, "band_gap_eV": 0.0, "states_at_fermi_level_per_eV_per_atom": 0.2, "unenhanced_sommerfeld_coefficient_mJ_per_K2_per_mol_of_atoms": 0.46, "density_g_per_cm3": 3.81, "volume_Å3_per_atom": 7.92, "magnetic_order": "none", "dimensions_of_bonding": 3, "is_polar": false, "nearest_neighbours_Å": {"Ni–H": 1.61, "Ca–H": 2.48}, "neighbours": {"Ca": "12 H at 2.48 Å", "Ni": "6 H at 1.61 Å and 3 Ni at 2.55 Å [NiH₆ trigonal prism]", "H": "2 Ni at 1.61 Å (105° apart) and 2 Ca at 2.48 Å"}, "shortest_distances_of_other_pairs_Å": {"Ca–Ni": 3.31}, "lowest_mixture_of_other_formulas": [{"formula": "CaNi4H7", "space_group": "I4/mmm", "share_of_atoms": 0.444, "formation_energy_eV_per_atom": -0.229, "structure_is_by_analogy": true}, {"formula": "CaNiH3", "space_group": "Pm-3m", "share_of_atoms": 0.37, "formation_energy_eV_per_atom": -0.518, "structure_is_from": "the Materials Project"}, {"formula": "H2", "share_of_atoms": 0.185}], "energy_above_that_mixture_meV_per_atom": -31}, "notes_on_the_results": {"notes": ["Through its 12 H, Ca shares edges with 6 Ca and 12 Ni. Through its 6 H, Ni shares edges with 6 Ca and 3 Ni.", "The relaxed crystal is itself among the listed phases, one built by analogy with a form of LaNi₂H₆.", "No lower state came from starting with parallel or opposed spins.", "Its electrons could fill whole bands, but these overlap the next by at least 1.29 eV."]}, "run_times": {"relaxation_and_ground_state": ["The learned potential PET-OMat, first guess at the structure, which DFT may not use (9 atoms): 12 s on 4 vCPUs (AMD EPYC).", "r²SCAN single point, 10 runs: from 4 s (9 atoms, 576 k-points, light settings) to 23 s (18 atoms, 320 k-points, spin-polarised, light settings) on 4 vCPUs (Intel Xeon), summing to 1.8 min.", "r²SCAN single point, 2 runs (18 atoms, spin-polarised, light settings): 3 s (288 k-points) and 4 s (384 k-points) on 16 vCPUs (AMD EPYC).", "r²SCAN relaxation (9 atoms, 9×9×9 k-mesh, 7 steps): 13 s on 4 vCPUs (Intel Xeon).", "r²SCAN single point with band energies (9 atoms, 9×9×9 k-mesh, bands at 255 k-points): 16 s on 4 vCPUs (Intel Xeon).", "Together these used 12 vCPU-minutes."]}}